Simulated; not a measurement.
{"formula": "Sr2CuO2Br2", "space_group": "I4/mmm", "property": "the electronic and static permittivities, Born charges and optical vibrations at Γ", "method": {"name": "the dielectric response, starting from the crystal as relaxed in r²SCAN+D4", "program": "our DFT code", "run_in": "r²SCAN+D4, with HSE06's ε∞", "as_run": ["Our DFT code calculated the vibrations at Γ and the Born charges in r²SCAN+D4, from the forces and the Berry phases with atoms moved, for the relaxed crystal, in its magnetic order and averaged over that order's domains. Perturbation theory here doesn't take that functional with spin, so the electronic permittivity is HSE06's, on the same structure. In our tests HSE06's electronic permittivity was 5% below the measured one in MnO, and 7 to 25% below PBEsol+U's in four oxides."], "by_quantity": ["birefringence: HSE06, on the structure from r²SCAN+D4, of the electrons alone, at long wavelengths; in size", "electronic permittivity: HSE06, on the structure from r²SCAN+D4", "refractive index: HSE06, on the structure from r²SCAN+D4, of the electrons alone, at long wavelengths"], "in_general": "Perturbation theory gives the electronic permittivity and, except in most magnets, the Born charges. Where it can't take the ground state's functional, another stands in. Harmonic vibrations give the ions' part. Against measurements, r²SCAN's electronic permittivity was typically 5% off (HSE06's 2%), at worst 31% high or 66% low, and the top frequency 3%. Across 120 crystals, r²SCAN's static permittivity was typically 4% off below 20, and 21% above. Our DFT code gives the electrons' response and force constants. A repeat uses VASP. Our own scripts take slopes where runs give only forces or Berry phases, impose symmetry and sum rules, find the modes, and apply Gonze and Lee's formulas."}, "notes": ["Our DFT code calculated the vibrations at Γ and the Born charges in r²SCAN+D4, from the forces and the Berry phases with atoms moved, for the relaxed crystal, in its magnetic order and averaged over that order's domains. Perturbation theory here doesn't take that functional with spin, so the electronic permittivity is HSE06's, on the same structure. In our tests HSE06's electronic permittivity was 5% below the measured one in MnO, and 7 to 25% below PBEsol+U's in four oxides."], "values": {"electronic_permittivity": "3.9 (in HSE06, on the structure from r²SCAN+D4)", "static_permittivity": 8.5, "refractive_index": "1.976 (in HSE06, on the structure from r²SCAN+D4)", "birefringence": "0.131 (in HSE06, on the structure from r²SCAN+D4)", "lowest_optical_vibration_at_Γ_in_cm⁻¹": "73 (in r²SCAN+D4)", "highest_vibration_at_Γ_without_the_longitudinal_shift_in_cm⁻¹": "496 (in r²SCAN+D4)", "highest_vibration_at_Γ_with_the_longitudinal_shift_in_cm⁻¹": 552}, "structure": {"cell": {"a": 3.971, "c": 17.572}, "sites": [["Sr", "4e", 0, 0, 0.405], ["Cu", "2a", 0, 0, 0], ["O", "4c", 0, 0.5, 0], ["Br", "4e", 0, 0, 0.1755]], "relaxed_in": "r²SCAN+D4", "starting_structure": "a calculated one from the Materials Project"}, "notes_on_the_results": {"notes": ["Electronic permittivity ε∞, with the ions held: 4.07 in the plane of a and b and 3.56 along c, with a mean of 3.90. Well below the gap and above the vibrations, the mean gives a refractive index of 1.976, and the birefringence is 0.131, with the lower index for a field along c.", "Born charges in e, as means over directions: Sr +2.43, Cu +2.06 (principal values +1.03, +2.57 and +2.57), O −2.22 (principal values −3.17, −1.88 and −1.61), Br −1.23.", "Static permittivity, with the ions free and the cell held: 8.87 in the plane of a and b and 7.78 along c, with a mean of 8.51. Of the 4.61 that the ions add to the mean, 1.16 comes from the vibration at 168 cm⁻¹ (kinetic energy 48% Sr and 39% Cu), 0.98 from that at 337 cm⁻¹ (84% O and 15% Cu) and 0.93 from that at 107 cm⁻¹ (62% Br, 21% Sr and 16% Cu). The polar vibrations' mean frequency, weighted by what each adds and taken over inverse squares, is 155 cm⁻¹.", "Optical vibrations at Γ, without the longitudinal shift, in cm⁻¹: 73 (×2), 107*, 109* (×2), 109, 138 (×2), 143*, 168* (×2), 202, 248, 337* (×2), 366*, 496* (×2). Those marked * are infrared-active. The lowest one's kinetic energy is 62% Br and 38% Sr, and the highest one's 91% O. With the field that a long polar wave brings, the highest frequency in any direction is 552 cm⁻¹.", "For comparison, the crystal was relaxed again and calculated wholly in PBEsol, with a U of 7 eV on Cu, without dispersion forces. Its volume there is 2.0% smaller. That gives a mean electronic permittivity of 5.35 and a static one of 10.5, with the lowest vibration at 71 cm⁻¹."]}, "run_times": {"this_calculation": ["Our DFT code, r²SCAN+D4 finite-difference Γ-point phonons with their ground state (14 atoms, 120 k-points, spin-polarised): 7.1 min on 16 vCPUs (AMD EPYC).", "Our DFT code, r²SCAN+D4 single point with Berry-phase polarisation, 11 runs (14 atoms, 7×7×7 k-mesh, spin-polarised): 92 s to 6.6 min each on 16 vCPUs, summing to 34 min.", "Our DFT code, HSE06 single point (14 atoms, 36 k-points, spin-polarised): 2.5 min on 16 vCPUs (Intel Xeon).", "Our DFT code, HSE06 DFPT permittivity and Born charges with their ground state (14 atoms, 36 k-points, spin-polarised): 8.3 min on 32 vCPUs (AMD EPYC).", "Our DFT code, PBEsol+U single point, 5 runs (14 atoms, spin-polarised): from 5 s (24 k-points, light settings) to 46 s (192 k-points) on 4 vCPUs (AMD EPYC), summing to 90 s.", "Our DFT code, PBEsol+U search for the lowest filling of the orbitals, 2 runs (14 atoms, 15 k-points, spin-polarised, light settings): 4 to 7 s each on 4 vCPUs (AMD EPYC).", "Our DFT code, PBEsol+U relaxation, 2 runs (14 atoms, spin-polarised): 17 s (189 k-points, 2 steps) and 37 s (75 k-points, 11 steps) on 16 vCPUs (AMD EPYC).", "Our DFT code, PBEsol+U single point with band energies, 2 runs (14 atoms, 189 k-points, spin-polarised): 14 s (bands at 35 k-points) and 16 s (bands at 101 k-points) on 16 vCPUs (AMD EPYC).", "Our DFT code, PBEsol+U DFPT Γ-point phonons, permittivity and Born charges with their ground state (14 atoms, 120 k-points, 640-point k-mesh for the field's response in a reduced basis, spin-polarised): 9.5 min on 16 vCPUs (AMD EPYC).", "Together these used 19 vCPU-hours."]}}